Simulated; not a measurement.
{"property": "formation energy and charge levels of a defect in a 2D semiconductor or insulator", "host": "monolayer InSe (GaSe type)", "formula": "InSe", "defect": "an interstitial of H inside the layer", "symbol": "H_i", "series": ["Interstitials in monolayer InSe, with what is put in changing", "Monolayers with H as an interstitial, with the host changing"], "method": "Plane-wave PAW DFT in our DFT code, on a free-standing monolayer that repeats only in its plane, with no symmetry and no vibrations. r²SCAN+rVV10 made 84 rough relaxations in a cell of 36 sites at one k-point, from different sites, remade bonds, random moves and net spins, and from the lowest neutral shapes among 120 relaxations in the learned potential PET-MAD and in another. r²SCAN+rVV10 relaxed the lowest few at each charge in the main cell of 144 sites at Γ, and HSE06, which has no dispersion here, relaxed the lowest few of those, and each charge's shape at the next. r²SCAN+rVV10 also tried HSE06's lowest. rev-vdW-DF2 relaxed only r²SCAN+rVV10's lowest, or failing that HSE06's. Each of these three functionals has its own lattice, which is held. Forces were brought under 0.025 eV/Å. The charges from −2 to +2 were tried. The screened hybrid is a single point on HSE06's structure. It is r²SCAN with a share of exact exchange that follows the sheet's calculated screening, from 14% at short range to 100% at long range. Spin–orbit coupling is only in the values that name it, which are single points with any moment along the normal. Each listed charge's lowest state in the main cell was tested by our DFT code's search for lower electronic states. A charged cell is corrected to a lone defect by our own form of the dielectric-slab correction (after Komsa and others, Phys. Rev. X 4, 031044), with r²SCAN+rVV10's static polarisabilities and the far atoms' potentials.", "lab_check_and_known_error": "This kind missed its lab check for levels, sites and ionisation energies, and passed it for the type of doping. The levels were measured by tunnelling in Mo and W dichalcogenides on substrates, while these sheets are free, and are themselves uncertain by 0.1 to 0.35 eV. With spin–orbit shifts added, HSE06's one-electron levels missed 21 measured depths by 0.30 eV on average (14% of the gap, against a mark of 10%), mostly by being shallower, and ordered 87% of clearly different pairs rightly. Its charge transition levels missed 12 by 0.29 eV (15%), the screened hybrid's by 0.27 (14%), and both ordered only 55% rightly. HSE06 had the measured type of doping in 24 of 26 cases, and the site, shape or spin in 10 of 14, some of them measured on thicker crystals, and two hosts' ionisation energies missed by 3% on average. Before doubtful measurements were set aside those were 25 of 29, 10 of 15 and, for three hosts, 6%. No formation energy was checked against a measurement. In r²SCAN+rVV10, and mostly in Mo and W dichalcogenides, a cell about twice as large moved formation energies and levels by 0.02 eV on average (under 1% of the mean energy or gap), though a shallow carrier's can move by 0.2. In that functional VASP repeated 49 formation energies to 0.02 eV on average (0.7% of their mean size), and 99 levels to under 0.01 eV (0.3% of the gap). In 59 cases from across this kind, a search with three times the starts found an HSE06 state that was over 0.1 eV lower (4% of a typical gap) at 10 of 195 charges, by up to 0.85 eV, though at none in a Mo or W dichalcogenide.", "definitions": "A defect counts as named while its guests stay near their sites and no other atom leaves its own by most of a bond. Other defects of the same atoms, such as swaps, weren't searched in full. Charge transition levels are thermodynamic, between the lowest shapes and spins found at each charge, and include the weakly screened energy of charging a sheet in vacuum. Of the band gaps, only the screened hybrid's and G₀W₀'s have that energy too, so a level just beyond another method's edge (a negative depth) can be inside a free sheet's gap. The screened hybrid's depths can be a few tenths of an eV too large, as its gap is mostly wider than G₀W₀'s and lacks spin–orbit coupling. A substrate or a dielectric would narrow the gap, and make donors and acceptors shallower. A carrier spreads over the cell if its mean weight on the outer half of the atoms is over 60% of that on all. A charge that is only such a carrier isn't counted, and a method that doesn't hold a charge has no value for its levels. A defect that is positive at mid-gap acts as a donor, and one that is negative as an acceptor, while a neutral one may still be a deep trap. There two charges are given where a level lies within 0.1 eV, and a neutral defect's spread carrier counts as given up. The screening length is 2π times the in-plane polarisability. One-electron levels are Kohn–Sham eigenvalues above that method's valence band, aligned by the far atoms with no charge correction. They're among the ten bands on either side of the last filled one, less those that spread over the cell. Without spin or spin–orbit coupling each holds two electrons. HSE06's solid reservoirs have r²SCAN+rVV10's cells, which are scaled to its own minimum unless they hold layers, chains or molecules. In a limit that is rich in one of the host's elements, the monolayer sets the other's, and no further compound is considered. A method in which the monolayer is unstable against its elements has no such limits. Heights count from the bent sheet, and nearest atoms are in Å from the defect's middle, with z along the normal. Moments are Hirshfeld's. A small v is a vacancy.", "notes": ["H_i(0) is counted, in r²SCAN+rVV10 and the runs that start from it, with another shape. There: One H lies 0.14 Å from the sheet's middle plane, leaning from its nearest atom, with 1 In at 1.98 Å.", "At the charge +2, r²SCAN+rVV10 didn't hold a further hole at the defect.", "At the charge -2, r²SCAN+rVV10 didn't hold a further electron at the defect."], "host_values": {"lattice_constants_Å": {"HSE06": [4.039], "r²SCAN+rVV10": [4.007], "rev-vdW-DF2": [4.049]}, "bonds_in_HSE06_Å": {"In–Se": [2.65], "In–In": [2.8]}, "band_gap_eV": {"HSE06": 2.27, "screened hybrid": 3.18, "r²SCAN+rVV10": 2.07, "rev-vdW-DF2": 1.46, "r²SCAN+rVV10 with spin–orbit coupling": 2.05, "G₀W₀ from r²SCAN, on HSE06's structure": 3.02}, "valence_band_from_the_vacuum_eV": {"HSE06": -6.43, "screened hybrid": -6.95, "r²SCAN+rVV10": -6.27, "rev-vdW-DF2": -6.16, "r²SCAN+rVV10 with spin–orbit coupling": -6.24}, "static_screening_length_in_r²SCAN+rVV10_Å": 40.1, "carriers_trapped_by_the_perfect_sheet": {"about": "In the same cells and methods, the sheet with no defect was searched for a pair of holes or of electrons that traps itself, from joined atoms and broken bonds, and in HSE06 for a single carrier, from a few distortions. A positive depth means that they are lower trapped than in the band, and a negative one that the state is metastable. No barrier to trapping was calculated, and none of this was checked against a measurement.", "states": [{"carriers": "a hole", "structure_in_HSE06": "No bond is made or broken. The largest moment is 0.09 μB, on Se.", "transition": "(+1/0)", "above_the_valence_band_eV": {"HSE06": -0.24, "screened hybrid": 0.2}}, {"carriers": "two holes", "structure_in_HSE06": "One In lies 1.09 Å outwards from a site of In, with 3 Se at 2.52 Å. One In lies 1.09 Å outwards from a site of In, with 3 Se at 2.52 Å. Those two sites are 2.80 Å apart, one above the other.", "transition": "(+2/0)", "above_the_valence_band_eV": {"HSE06": -0.41, "screened hybrid": -0.05, "r²SCAN+rVV10": -0.74}}]}, "formation_energy_eV_per_formula_unit": {"HSE06": -1.29, "r²SCAN+rVV10": -1.2, "rev-vdW-DF2": -0.89}}, "formation_energy_when_neutral_eV": {"caution": "Some of these results are doubtful; see the notes after them.", "from H₂ gas": {"HSE06": 1.54, "r²SCAN+rVV10": 1.51, "rev-vdW-DF2": 1.51}, "notes_on_the_results": {"caution": ["At the charge 0, r²SCAN+rVV10 has another shape or spin than HSE06, and rev-vdW-DF2 starts from that."]}}, "energy_released_as_the_free_neutral_atom_joins_the_sheet_eV": {"HSE06": 0.72, "r²SCAN+rVV10": 0.83, "rev-vdW-DF2": 0.92}, "charge_with_the_Fermi_level_at_mid_gap": {"HSE06": "+1", "screened hybrid": "+1", "r²SCAN+rVV10": "+1", "rev-vdW-DF2": "+1"}, "charges_stable_within_the_gap": {"HSE06": [1, -1], "screened hybrid": [1, -1]}, "charge_transition_levels": [{"transition": "(+1/0)", "from_the_vacuum_eV": {"HSE06": -4.68, "screened hybrid": -4.71, "r²SCAN+rVV10": -4.8, "rev-vdW-DF2": -4.84, "r²SCAN+rVV10 with spin–orbit coupling": -4.79}, "above_the_valence_band_eV": {"HSE06": 1.76, "screened hybrid": 2.23, "r²SCAN+rVV10": 1.47, "rev-vdW-DF2": 1.32, "r²SCAN+rVV10 with spin–orbit coupling": 1.45}, "below_the_conduction_band_eV": {"HSE06": 0.51, "screened hybrid": 0.94, "r²SCAN+rVV10": 0.6, "rev-vdW-DF2": 0.14, "r²SCAN+rVV10 with spin–orbit coupling": 0.6}, "notes_on_the_results": {"caution": ["At the charge 0, r²SCAN+rVV10 has another shape or spin than HSE06, and rev-vdW-DF2 starts from that. In HSE06 the charge 0 is never the lowest (negative U)."]}}, {"transition": "(0/-1)", "from_the_vacuum_eV": {"HSE06": -5.0, "screened hybrid": -5.15, "r²SCAN+rVV10": -5.1, "rev-vdW-DF2": -5.16, "r²SCAN+rVV10 with spin–orbit coupling": -5.1}, "above_the_valence_band_eV": {"HSE06": 1.44, "screened hybrid": 1.8, "r²SCAN+rVV10": 1.17, "rev-vdW-DF2": 1.0, "r²SCAN+rVV10 with spin–orbit coupling": 1.14}, "below_the_conduction_band_eV": {"HSE06": 0.83, "screened hybrid": 1.38, "r²SCAN+rVV10": 0.9, "rev-vdW-DF2": 0.46, "r²SCAN+rVV10 with spin–orbit coupling": 0.9}, "notes_on_the_results": {"caution": ["At the charge 0, r²SCAN+rVV10 has another shape or spin than HSE06, and rev-vdW-DF2 starts from that. In HSE06 the charge 0 is never the lowest (negative U)."]}}, {"transition": "(+1/-1)", "from_the_vacuum_eV": {"HSE06": -4.84, "screened hybrid": -4.93, "r²SCAN+rVV10": -4.95, "rev-vdW-DF2": -5.0, "r²SCAN+rVV10 with spin–orbit coupling": -4.95}, "above_the_valence_band_eV": {"HSE06": 1.6, "screened hybrid": 2.02, "r²SCAN+rVV10": 1.32, "rev-vdW-DF2": 1.16, "r²SCAN+rVV10 with spin–orbit coupling": 1.29}, "below_the_conduction_band_eV": {"HSE06": 0.67, "screened hybrid": 1.16, "r²SCAN+rVV10": 0.75, "rev-vdW-DF2": 0.3, "r²SCAN+rVV10 with spin–orbit coupling": 0.75}}], "agreement_of_the_methods": "HSE06, r²SCAN+rVV10 and rev-vdW-DF2 agree on the sign of the formation energy from the elements, and span 0.03 eV, or 2% of the largest. HSE06, screened hybrid, r²SCAN+rVV10 and rev-vdW-DF2 agree on its charge at mid-gap. From the vacuum, the 4 functionals' (+1/0) levels span 0.16 eV, or 7% of HSE06's gap. From the vacuum, the 4 functionals' (0/-1) levels span 0.16 eV, or 7% of HSE06's gap. From the vacuum, the 4 functionals' (+1/-1) levels span 0.16 eV, or 7% of HSE06's gap.", "states": [{"charge": 1, "method": "HSE06", "net_spin_μB": 0, "structure": "One H lies in the sheet's middle plane, in line with a site of In along the normal, with 2 In at 1.90 Å. Of the host's atoms, these have drawn apart: In–In from 2.80 to 3.79 Å.", "Bader_charges_e": ["H -0.44"], "one_electron_levels_in_the_gap_eV": {"HSE06": [], "r²SCAN+rVV10 with spin–orbit coupling": ["1.87 (×2): empty"]}, "charge_correction_eV": 0.69, "nearest_atoms": ["H 0.00 0.00 0.00", "In -0.02 0.00 -1.89", "In -0.02 0.00 1.89", "Se 2.09 -1.22 2.70", "Se 2.09 -1.22 -2.70", "Se -0.02 2.44 -2.69", "Se -0.02 2.44 2.70", "Se -2.13 -1.22 2.69", "Se -2.13 -1.22 -2.69"]}, {"charge": 0, "method": "HSE06", "net_spin_μB": 1, "structure": "One H lies in the sheet's middle plane, in line with a site of In along the normal, with 2 In at 1.92 Å. Of the host's atoms, these have drawn apart: In–In from 2.80 to 3.83 Å.", "largest_moments_μB": ["In 0.17", "In 0.17", "Se 0.08", "Se 0.08", "Se 0.08", "Se 0.08", "Se 0.08"], "Bader_charges_e": ["H -0.38"], "one_electron_levels_in_the_gap_eV": {"HSE06": ["1.85: up, filled, 54% on Se, 35% on In, 11% on H"], "r²SCAN+rVV10 with spin–orbit coupling": ["0.00: filled", "0.54: filled", "1.26: empty"]}, "nearest_atoms": ["H 0.00 0.00 0.00", "In 0.00 0.00 -1.91", "In 0.00 0.00 1.92", "Se 0.00 2.49 -2.81", "Se 2.16 -1.24 -2.81", "Se -2.16 -1.25 -2.82", "Se -2.16 -1.25 2.81", "Se 0.00 2.50 2.82", "Se 2.16 -1.25 2.82"], "next_states_found": [{"higher_by_eV": {"HSE06": 0.1}, "net_spin_μB": 1, "structure": "One H lies 0.13 Å from the sheet's middle plane, leaning from its nearest atom, with 1 In at 1.96 Å."}]}, {"charge": -1, "method": "HSE06", "net_spin_μB": 0, "structure": "One H lies 0.71 Å from the sheet's middle plane, in a hollow, with 3 In at 2.19 (×2) and 2.23 Å.", "Bader_charges_e": ["H -0.55"], "one_electron_levels_in_the_gap_eV": {"HSE06": ["0.06 (×2): filled, 66% on Se, 34% on In", "0.67: filled, 48% on Se, 36% on In, 16% on H"], "r²SCAN+rVV10 with spin–orbit coupling": ["0.06 (×4): filled", "0.68 (×2): filled"]}, "charge_correction_eV": 0.68, "nearest_atoms": ["H 0.00 0.00 -0.74", "In 1.81 -1.05 -1.39", "In 0.00 2.09 -1.39", "In -1.84 -1.06 -1.40", "Se 2.09 1.21 -2.76", "Se -2.09 1.20 -2.76", "Se -0.01 -2.41 -2.76", "In -2.05 -1.18 1.37", "In -0.01 2.37 1.38", "In 2.05 -1.19 1.38", "Se 2.01 1.16 2.63", "Se -2.02 1.16 2.63", "Se -0.01 -2.33 2.63"], "next_states_found": [{"higher_by_eV": {"HSE06": 1.06}, "net_spin_μB": 0, "structure": "One H lies in the sheet's middle plane, in line with a site of In along the normal, with 2 In at 1.92 Å. Of the host's atoms, these have drawn apart: In–In from 2.80 to 3.83 Å."}]}], "lowest_neutral_shapes_of_the_search": [{"method": "r²SCAN+rVV10, roughly, in the small cell", "above_the_lowest_eV": 0.0, "net_spin_μB": 1, "structure": "One H lies 0.18 Å from the sheet's middle plane, leaning from its nearest atom, with 1 In at 1.96 Å."}, {"method": "r²SCAN+rVV10, roughly, in the small cell", "above_the_lowest_eV": 0.02, "net_spin_μB": 1, "structure": "One H lies 0.08 Å from the sheet's middle plane, leaning from its nearest atom, with 1 In at 2.04 Å."}, {"method": "r²SCAN+rVV10, roughly, in the small cell", "above_the_lowest_eV": 0.08, "net_spin_μB": 1, "structure": "One H lies in the sheet's middle plane, in line with a site of In along the normal, with 2 In at 1.92 Å. Of the host's atoms, these have drawn apart: In–In from 2.78 to 3.82 Å."}, {"method": "r²SCAN+rVV10, roughly, in the small cell", "above_the_lowest_eV": 0.4, "net_spin_μB": 1, "structure": "One H lies 2.18 Å from the sheet's middle plane, with 1 Se at 1.61 Å and 1 In at 2.00 Å. Of the host's atoms, these have drawn apart: In–Se from 2.64 to 3.60 Å."}], "run_times": ["r²SCAN+rVV10 single point in our DFT code (36 atoms): 12 s on 4 vCPUs (AMD EPYC).", "r²SCAN+rVV10 rough relaxations of the search, up to eight in turn, in our DFT code, 17 runs (37 atoms): 144 to 1,243 s each on 4 vCPUs (AMD EPYC, Intel Xeon).", "relaxations with a learned potential, and not DFT (37 atoms): 13 s on one shared H100.", "relaxations with the learned potential PET-MAD, and not DFT (37 atoms): 117 s on 16 vCPUs (AMD EPYC).", "r²SCAN+rVV10 single point in our DFT code, 4 runs (144 to 145 atoms): 93 to 220 s each on 16 vCPUs (AMD EPYC, Intel Xeon).", "r²SCAN+rVV10 relaxation in our DFT code, in which at least one calculation stopped for want of memory, 6 runs (145 atoms): 156 to 443 s each on 16 vCPUs (AMD EPYC, Intel Xeon).", "r²SCAN+rVV10 relaxation in our DFT code, 6 runs (145 atoms): 155 to 406 s each on 60 vCPUs (AMD EPYC, Intel Xeon).", "r²SCAN+rVV10 relaxation in our DFT code, 3 runs (145 atoms): 149 to 306 s each on 16 vCPUs (AMD EPYC, Intel Xeon).", "HSE06 single point in our DFT code (144 atoms): 19 s on one H100.", "HSE06 relaxation in our DFT code, 8 runs (145 atoms): 17 to 36 s each on one H200.", "HSE06 search for a lower electronic state in our DFT code, 3 runs (145 atoms): 62 to 77 s each on one H200.", "r²SCAN+rVV10 search for a lower electronic state in our DFT code, in which at least one calculation stopped for want of memory, 2 runs (145 atoms): 159 to 468 s each on 16 vCPUs (AMD EPYC, Intel Xeon).", "r²SCAN+rVV10 search for a lower electronic state in our DFT code, 2 runs (145 atoms): 16 to 18 s each on one H200.", "screened hybrid single point in our DFT code (144 atoms): 60 s on one H200.", "screened hybrid single point with a search for a lower electronic state in our DFT code, 3 runs (145 atoms): 83 to 194 s each on one H200.", "rev-vdW-DF2 single point in our DFT code (144 atoms): 96 s on 16 vCPUs (AMD EPYC).", "rev-vdW-DF2 relaxation with a search for a lower electronic state in our DFT code, 3 runs (145 atoms): 212 to 735 s each on 16 vCPUs (Intel Xeon).", "r²SCAN+rVV10 spin–orbit single point in our DFT code (144 atoms): 19 s on one H200.", "r²SCAN+rVV10 spin–orbit single point with a search for a lower electronic state in our DFT code, 3 runs (145 atoms): 17 to 56 s each on one H200.", "r²SCAN+rVV10 search for a lower electronic state in our DFT code, 2 runs (145 atoms): 450 to 1,775 s each on 16 vCPUs (AMD EPYC, Intel Xeon).", "r²SCAN+rVV10 single point in our DFT code, in which at least one calculation stopped for want of memory (145 atoms): 298 s on 16 vCPUs (Intel Xeon).", "r²SCAN+rVV10 single point in our DFT code (145 atoms): 14 s on one H200."]}